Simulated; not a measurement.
{"formula": "Cu2CdSnTe4", "space_group": "I-42m", "property": "surface energy and band edges", "of": {"face": "(0 0 1)", "termination": "half a plane of Cu, with 2 Te at 1.33 Å beneath it as cut"}, "method": {"name": "r²SCAN+rVV10 on a slab, with HSE06 for the band edges that are marked so", "program": "dft", "known_error": "In our tests on ten faces, ionisation energies were on average 0.4 eV off in HSE06 and 0.8 in r²SCAN, and up to 1.1 and 1.7 too low (MgO), and seven faces' affinities 0.3 and 0.4 eV off on average, and up to 0.9 and 1.2; the surface energy is untested."}, "notes": ["The cut leaves half of one plane on each side, and a face that ends in a whole plane can have very different values.", "The cut breaks 10.3 Cu–Te (2.57 Å) bonds per nm², for the two new faces together.", "The slab is bare and stoichiometric. A learned potential (PET-OMat) chose its cut and starting positions, from which r²SCAN+rVV10 relaxed it, with its middle held. A reconstruction may have been missed.", "The remaining notes are on the crystal's structure and ground state.", "r²SCAN+rVV10 puts Cu's and Ag's filled d levels too high, so such a compound's gap is typically 0.6 to 1.1 eV too narrow, and can close.", "With spin–orbit coupling a gap in r²SCAN+rVV10 is usually too narrow, so it needn't be nearer the real one than the gap without."], "caution": "Some of these results are doubtful; see the notes after them.", "values": {"surface_energy_J_per_m2": 0.41, "ionisation_energy_eV": 4.67, "electron_affinity_eV": 4.48, "ionisation_energy_hse06_eV": 4.98, "electron_affinity_hse06_eV": 4.27, "gap_at_face_eV": 0.19, "tensile_surface_stress_averaged_over_directions_N_per_m": 0.1, "outer_atoms_move_out_from_slab_middle_A": {"Cu": -1.3}}, "structure": {"cell": {"a": 6.218, "c": 12.3}, "sites": [["Cu", "4d", 0, 0.5, 0.25], ["Cd", "2a", 0, 0, 0], ["Sn", "2b", 0, 0, 0.5], ["Te", "8i", 0.2479, 0.2479, 0.358]], "relaxed_in": "r²SCAN+rVV10", "starting_structure": "a calculated one from the Materials Project", "slab": {"atoms": 32, "thickness_A": 24.6, "surface_cell": {"a": 6.22, "b": 6.22, "gamma": 90.0}}}, "ground_state": {"method": "r²SCAN+rVV10", "program": "dft", "energy_above_hull_meV_per_atom": 12, "magnetic_order": "none"}, "notes_on_the_results": {"notes": ["Relaxing moves Cu atoms by up to 1.3 Å, so the values are of a face that has rearranged, and may no longer end as it was cut.", "The values leave out spin–orbit coupling, which takes the crystal's gap from 0.19 to 0.00 eV, and can move both band edges. If it inverts the bands, the real face may have states that cross the gap."]}, "run_times": {"this_property": ["The learned potential PET-OMat, first guess at the structure, which DFT may not use (8 atoms): 9 s on 4 vCPUs (AMD EPYC).", "The learned potential PET-OMat, screening and relaxations of candidate slabs, 4 runs (at most 128 atoms): from 34 s (1 face) to 5.0 min (13 faces) on 16 vCPUs, summing to 7.4 min.", "r²SCAN+rVV10 relaxation in a fixed cell, 7 runs (cell with vacuum): from 3.0 min (24 atoms, 9 k-points, 5 steps) to 27 min (64 atoms, 8 k-points, 5 steps) on 16 vCPUs, summing to 77 min.", "r²SCAN+rVV10 single point, 13 runs: from 69 s (8 atoms, 960 k-points) to 11 min (40 atoms, 56 k-points, cell with vacuum) on 16 vCPUs, summing to 57 min.", "r²SCAN+rVV10 single point, 6 runs: from 47 s (8 atoms, 128 k-points) to 4.5 min (24 atoms, 9 k-points, cell with vacuum) on 4 vCPUs (Intel Xeon), summing to 13 min.", "r²SCAN+rVV10 single point with band energies, 2 runs (cell with vacuum): 4.2 min (32 atoms, 25 k-points, bands at 16 k-points) and 25 min (64 atoms, 15 k-points, bands at 14 k-points) on 16 vCPUs.", "r²SCAN+rVV10 single point with band energies (8 atoms, 75 k-points, bands at 1 k-point): 29 s on 4 vCPUs (Intel Xeon).", "HSE06 single point with band energies, 2 runs (8 atoms, 75 k-points): 53 s (bands at 2 k-points) and 91 s (bands at 3 k-points) on 16 vCPUs.", "HSE06 single point, 3 runs: from 42 s (8 atoms, 75 k-points) to 10 min (24 atoms, 9 k-points, cell with vacuum) on 16 vCPUs, summing to 16 min.", "HSE06 single point (48 atoms, 6 k-points, cell with vacuum): 3.3 h on 32 vCPUs (AMD EPYC).", "Together these used 158 vCPU-hours.", "These runs were for 4 cuts of its faces together."]}}